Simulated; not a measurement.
{"formula": "C12H12CoN10O10S2", "space_group": "P-1", "property": "magnetic ground state among collinear orders", "method": {"name": "r²SCAN+rVV10", "program": "dft", "known_error": "On insulators without a U in our tests, it told rightly whether a magnet has a net moment or is an antiferromagnet in 124 of 135, missed measured ordered moments by 0.4 μB on average, and gave an order to 9 of 22 that really have none. Its competing phases and elements may have used any of our builds. Put on one zero, their energies agreed within 0.13 meV per atom in nine of ten, but about one magnetic run in fifty ended in another state."}, "notes": ["The moments are spins alone, and a site's is that within a sphere whose radius is about 0.4 of its atom's shortest bond.", "Without a U, the gap in r²SCAN+rVV10 of a compound with moments on an open d shell can be several times too narrow."], "caution": "Some of these results are doubtful; see the notes after them.", "values": {"magnetic_order": "ferromagnetic", "kind_of_order_is_decided_in_this_method": false, "net_moment_μB_per_formula_unit": 3.0, "magnetisation_T": 0.071, "site_moments_μB": {"Co": 2.56}, "list_of_orders": [{"order": "spins opposed in none of the Co–Co pairs at 6.45 Å, all at 8.77 Å and all at 9.96 Å", "energy_meV_per_magnetic_atom": -0.1}, {"order": "spins opposed in none of the Co–Co pairs at 6.45 Å, all at 8.77 Å and none at 9.96 Å", "energy_meV_per_magnetic_atom": -0.1}, {"order": "spins opposed in all of the Co–Co pairs at 6.45 Å, all at 8.77 Å and all at 9.96 Å", "energy_meV_per_magnetic_atom": -0.1}, {"order": "spins opposed in all of the Co–Co pairs at 6.45 Å, all at 8.77 Å and none at 9.96 Å", "energy_meV_per_magnetic_atom": -0.1}, {"order": "parallel spins", "energy_meV_per_magnetic_atom": 0}]}, "structure": {"cell": {"a": 6.45, "b": 8.771, "c": 9.958, "alpha": 64.41, "beta": 77.28, "gamma": 82.79}, "sites": [["Co", "1a", 0, 0, 0], ["C", "2i", 0.0353, 0.3641, 0.7299], ["C", "2i", 0.1626, 0.4987, 0.658], ["C", "2i", 0.1609, 0.9999, 0.6726], ["C", "2i", 0.2699, 0.3149, 0.8716], ["C", "2i", 0.2644, 0.783, 0.8589], ["C", "2i", 0.283, 0.9033, 0.6075], ["O", "2i", 0.2784, 0.9166, 0.0911], ["O", "2i", 0.3209, 0.0757, 0.2014], ["O", "2i", 0.3533, 0.8027, 0.317], ["O", "2i", 0.3892, 0.3489, 0.4329], ["O", "2i", 0.4003, 0.4737, 0.1529], ["N", "2i", 0.1044, 0.2508, 0.8614], ["N", "2i", 0.15, 0.9239, 0.828], ["N", "2i", 0.3183, 0.9334, 0.205], ["N", "2i", 0.3124, 0.4666, 0.749], ["N", "2i", 0.3505, 0.7649, 0.728], ["H", "2i", 0.1033, 0.6596, 0.3012], ["H", "2i", 0.0826, 0.1203, 0.6174], ["H", "2i", 0.1679, 0.6103, 0.553], ["H", "2i", 0.2934, 0.6933, 0.9687], ["H", "2i", 0.3296, 0.9154, 0.4924], ["H", "2i", 0.3615, 0.2589, 0.961], ["S", "2i", 0.5002, 0.599, 0.7186]], "relaxed_in": "r²SCAN+rVV10", "starting_structure": "a measured one from the Crystallography Open Database"}, "ground_state": {"method": "r²SCAN+rVV10", "program": "dft", "energy_above_hull_meV_per_atom": 451}, "notes_on_the_results": {"notes": ["By their coarse meshes of k-points, the list's energies can be several meV off.", "The lowest orders that were compared lie within 1 meV per magnetic atom of each other, so in this method the crystal would order only below about 10 K, if at all, unless other pairs of spins couple more strongly.", "Its volume ends 6% smaller than in the measured structure from which it began. The calculation leaves out thermal and zero-point expansion.", "The magnetic order is undecided, since the lowest states are too close to rank with confidence. One of them has opposed spins and no net moment, and the values are for another.", "No state is clearly lower than this one, of those found from nine collinear starts. The list's distances and energies, per Co, are from rougher runs with fewer k-points, on the structure relaxed from parallel spins. With the full k-points, and relaxed only where that promised a gain, the best other state lies 0.1 meV per Co lower. That is so slight that parallel spins are shown by convention. In the rougher runs, an opposed order at −0.1 meV per Co has a gap in r²SCAN+rVV10 that is 0.06 eV wider than parallel spins'. The list leaves out further states, from −0.1 up.", "Other spin states of Co were relaxed from the one that is given, of a net 3 μB per Co, with any net moment held. They kept its symmetry, so another distortion could lower them. The state of 1 μB lies 186 meV per Co lower. So the state of 3 μB, to which every other result here belongs, isn't the lowest."]}}